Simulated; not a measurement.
{"material": "amorphous SiO₂/largely crystalline HfO₂ with an oxide layer of 75% Ta and 25% Cs", "family": "dipole layers between amorphous silica and largely crystalline hafnia", "design": {"dopant": "Ta", "codopant": "Cs", "share": 25}, "added_cations_1e14_per_cm2": {"Cs": 1.81, "Ta": 5.44}, "method": "Learned potentials made this structure. NEP89 quenched the two films, and PET-MAD relaxed them, and then, with every mass set to 25 u, melted the middle of the stack at 5000 K, held it at 3200 K for 4.5 ps, cooled it to 1400 K in 9 ps and then to 100 K, and relaxed it. r²SCAN at 500 eV (PAW, Γ point, dipole correction) then relaxed it for up to 12 steps, towards 0.12 eV/Å. Atoms tagged 0 stayed where the potentials put them, and those tagged 2 moved as one body. The undoped stacks' and crystalline oxides' values were calculated beforehand in the DFT code, with the same PAW files. A threshold shift is the vacuum step of a blank, which is the same stack with a layer of HfO₂, less this stack's.", "check_against_measurements": "This method missed its check: for six elements, differences between mean shifts were 0.32 V off, where 0.25 was allowed and predicting no change gives 0.44. That supports a large change's direction, and not its size. The other quantities are unchecked. No measured shift was compared for Cs.", "limits": "There is no silicon channel, gate metal or fixed charge, and the layer was put at the interface by hand. The potentials have no explicit long-range electrostatics. PET-MAD's energies favour large dipoles more than r²SCAN's do, so it probably exaggerates differences between layers. The slab's free faces can set its gap. The melt's height is fixed by an assumed volume for each oxide, which the added thickness mostly repeats.", "note": "This is one small glass. Its step scatters from glass to glass by 0.6 to 1.2 V, depending on the layer, so only the mean of many is a prediction. A state's shares are as the DFT code divides it among the atoms, and another division would give other shares.", "zero_of_the_shifts": "The blank only adds HfO₂ to HfO₂, which should shift nothing, yet its vacuum step lies 0.26 ± 0.05 V from that of the stack with no layer, for an unknown cause. So the zero of these shifts is unsure by about that much, and those from the blank were mostly more negative than the measured ones.", "threshold_shift_of_all_cells_V": {"mean": -0.837, "standard_error": 0.093, "cells": 128, "mean_from_the_stack_with_no_layer": -0.572}, "r2SCAN": {"vacuum_step_hafnia_less_silica_eV": 0.588, "slab_gap_eV": 3.671, "highest_filled_state_shares": {"Si": 0.0, "O": 0.95, "Hf": 0.04, "Ta": 0.0, "Cs": 0.0}, "lowest_empty_state_shares": {"Si": 0.33, "O": 0.67, "Hf": 0.0, "Ta": 0.0, "Cs": 0.0}, "threshold_shift_V": -1.836, "largest_force_left_eV_per_angstrom": 0.219, "dopants": {"Cs": {"effective_coordination_number": 6.21, "oxygen_bond_angstrom": 3.101, "share_of_its_oxygens_on_Si": 0.54, "share_of_its_oxygens_on_Hf": 0.38}, "Ta": {"effective_coordination_number": 5.2, "oxygen_bond_angstrom": 1.95, "share_of_its_oxygens_on_Si": 0.08, "share_of_its_oxygens_on_Hf": 0.68}}, "Si_O_Si_bridges": 45, "oxygens_on_one_Si": 5, "O_O_bonds": 0}, "structure_from_the_learned_potentials": {"cell_angstrom": [10.5, 10.5, 30.0], "elements": "Si O O O O O O Si O Si O O Si O Si Si O O O O O O O Si O Si Si Si O Si O O Si O Si O O O Si Si O O O O O O Si Si O O O O O O Si Si O O O O O Si Si O O O O Si O Si O Si Hf O O Hf O O Hf Hf Hf O O Hf O O Hf O O O O O O Hf Hf O O Hf O O O O O O O O Hf O O Hf O O Hf Hf O O Hf O O O O O O Hf O Hf O O O Hf O O O Hf Hf Hf Hf O O O O O Hf Hf O O O O Ta O O O O Ta O O Ta O O Cs Ta O O O O Cs Ta Ta", "tags": "111010101010111010011001010101100011111010010110000111001101001101000001211112221112221121212212111211121112221221221211222121111212212121212222111111111111111111111111", "positions_angstrom": [[6.955, 4.06, 12.048], [1.963, 0.35, 10.89], [8.467, 7.577, 17.255], [4.388, 4.452, 6.231], [0.98, 9.468, 12.827], [7.135, 4.186, 6.164], [2.732, 2.545, 12.044], [8.097, 5.47, 6.54], [6.473, 2.732, 12.68], [2.338, 1.19, 5.976], [6.352, 1.267, 9.96], [5.652, 2.505, 7.609], [5.653, 7.691, 9.795], [7.172, 6.762, 9.958], [9.78, 5.334, 12.455], [0.326, 8.301, 8.601], [9.797, 10.342, 11.066], [5.387, 7.601, 8.209], [7.51, 8.94, 7.142], [7.175, 0.096, 12.1], [0.024, 8.859, 15.3], [2.685, 3.723, 7.944], [7.8, 0.941, 7.733], [1.89, 3.81, 11.363], [9.202, 10.196, 5.587], [5.965, 0.149, 11.061], [0.176, 9.542, 5.918], [0.195, 10.044, 14.211], [9.549, 5.746, 5.839], [3.228, 1.306, 11.097], [9.554, 6.132, 11.012], [5.148, 8.707, 5.947], [6.307, 1.23, 8.38], [0.181, 9.492, 7.532], [0.834, 9.781, 11.224], [5.717, 5.177, 12.11], [9.3, 8.095, 9.237], [4.537, 6.945, 10.636], [7.33, 5.139, 9.251], [5.132, 10.328, 6.203], [8.372, 4.577, 12.749], [1.743, 5.409, 6.003], [5.978, 4.854, 8.445], [3.013, 5.019, 11.471], [0.517, 6.892, 7.81], [3.542, 1.792, 9.574], [4.301, 5.951, 11.93], [0.481, 6.482, 6.236], [0.49, 7.967, 5.451], [2.345, 2.781, 5.518], [3.814, 0.568, 5.658], [5.932, 9.168, 10.337], [1.115, 8.666, 9.999], [0.55, 4.321, 12.14], [2.765, 4.144, 6.373], [6.256, 7.944, 6.878], [7.469, 4.116, 10.442], [9.183, 10.306, 13.604], [8.501, 5.274, 8.115], [4.515, 0.515, 11.693], [6.557, 0.323, 5.541], [7.849, 10.387, 6.471], [8.629, 9.92, 12.15], [8.368, 8.339, 11.79], [1.267, 0.123, 5.346], [1.394, 3.097, 9.926], [5.297, 0.058, 7.829], [2.272, 2.344, 8.689], [1.971, 1.234, 7.559], [5.749, 4.013, 7.055], [7.004, 6.656, 6.26], [8.709, 7.402, 10.54], [10.025, 2.018, 24.219], [0.422, 6.733, 16.52], [4.831, 3.686, 20.674], [0.55, 5.527, 20.482], [5.531, 10.257, 16.814], [3.627, 3.767, 24.645], [2.184, 7.265, 23.124], [4.775, 5.515, 24.212], [3.354, 3.751, 19.219], [3.285, 9.225, 18.282], [4.64, 7.591, 20.555], [10.023, 5.517, 24.227], [6.025, 5.516, 22.627], [6.067, 0.265, 24.593], [0.886, 1.995, 20.55], [1.779, 5.426, 18.824], [8.875, 7.268, 24.654], [1.981, 7.127, 20.975], [8.878, 0.274, 24.653], [9.895, 7.242, 20.766], [8.876, 3.766, 24.649], [4.774, 9.013, 24.217], [8.427, 7.132, 19.254], [0.774, 9.01, 22.642], [1.817, 2.315, 18.8], [8.512, 3.772, 19.289], [2.864, 7.041, 17.094], [0.818, 3.769, 24.592], [7.192, 7.249, 20.969], [0.256, 10.481, 17.602], [10.024, 3.624, 20.583], [3.302, 9.014, 22.83], [7.751, 8.169, 15.037], [8.022, 10.304, 17.021], [3.077, 7.312, 19.257], [8.554, 2.018, 22.83], [0.818, 0.267, 24.592], [7.44, 7.267, 23.12], [7.31, 3.668, 20.947], [3.626, 7.265, 24.644], [10.026, 9.017, 24.229], [5.75, 5.56, 20.502], [8.553, 9.019, 22.843], [3.299, 5.516, 22.828], [1.03, 1.778, 16.878], [0.781, 2.016, 22.636], [2.904, 1.016, 16.772], [4.903, 0.09, 19.864], [0.773, 5.52, 22.64], [3.305, 2.014, 22.835], [6.068, 3.772, 24.592], [5.986, 1.923, 20.402], [3.627, 0.263, 24.648], [6.045, 9.035, 20.503], [1.793, 0.185, 20.996], [2.061, 3.812, 20.962], [7.508, 1.871, 19.002], [7.441, 0.268, 23.125], [9.626, 5.486, 18.952], [8.552, 5.518, 22.839], [6.066, 7.262, 24.588], [1.34, 8.625, 16.887], [7.438, 3.769, 23.12], [0.304, 9.124, 20.514], [4.774, 2.015, 24.224], [7.101, 0.248, 21.072], [6.028, 2.022, 22.642], [7.141, 5.392, 19.06], [0.817, 7.268, 24.602], [6.028, 9.012, 22.635], [2.189, 3.765, 23.119], [2.19, 0.264, 23.121], [9.91, 0.663, 20.262], [1.103, 8.259, 18.884], [3.261, 4.074, 17.191], [4.26, 5.616, 19.156], [9.22, 6.885, 15.429], [5.344, 7.642, 15.976], [0.752, 3.707, 16.234], [2.693, 8.77, 15.237], [6.576, 8.377, 18.622], [4.21, 0.343, 17.954], [2.7, 5.593, 15.082], [4.07, 6.862, 13.263], [8.987, 0.503, 18.481], [4.661, 2.175, 18.676], [9.015, 9.179, 19.37], [8.286, 2.477, 14.992], [3.705, 7.255, 15.162], [8.461, 5.337, 15.732], [0.694, 0.885, 14.971], [9.7, 2.288, 17.978], [10.02, 6.37, 13.658], [4.276, 2.758, 14.614], [6.911, 8.697, 16.677], [1.819, 5.168, 16.742]]}, "structure_after_r2SCAN": {"cell_angstrom": [10.5, 10.5, 30.0], "elements": "Si O O O O O O Si O Si O O Si O Si Si O O O O O O O Si O Si Si Si O Si O O Si O Si O O O Si Si O O O O O O Si Si O O O O O O Si Si O O O O O Si Si O O O O Si O Si O Si Hf O O Hf O O Hf Hf Hf O O Hf O O Hf O O O O O O Hf Hf O O Hf O O O O O O O O Hf O O Hf O O Hf Hf O O Hf O O O O O O Hf O Hf O O O Hf O O O Hf Hf Hf Hf O O O O O Hf Hf O O O O Ta O O O O Ta O O Ta O O Cs Ta O O O O Cs Ta Ta", "tags": "111010101010111010011001010101100011111010010110000111001101001101000001211112221112221121212212111211121112221221221211222121111212212121212222111111111111111111111111", "positions_angstrom": [[7.015, 3.721, 11.796], [2.061, 0.137, 11.013], [8.639, 6.395, 17.026], [4.388, 4.452, 6.231], [1.1, 8.93, 12.749], [7.135, 4.186, 6.164], [2.749, 2.396, 12.008], [8.097, 5.47, 6.54], [6.61, 2.38, 12.458], [2.338, 1.19, 5.976], [6.428, 1.155, 9.953], [5.652, 2.505, 7.609], [5.676, 7.592, 9.799], [7.184, 6.623, 9.93], [9.777, 5.094, 12.217], [0.326, 8.301, 8.601], [9.907, 10.107, 11.177], [5.387, 7.601, 8.209], [7.51, 8.94, 7.142], [7.312, -0.149, 12.106], [0.284, 8.073, 15.203], [2.685, 3.723, 7.944], [7.8, 0.941, 7.733], [1.872, 3.6, 11.288], [9.202, 10.196, 5.587], [6.085, 0.053, 11.081], [0.176, 9.542, 5.918], [0.328, 9.316, 14.188], [9.549, 5.746, 5.839], [3.282, 1.161, 11.08], [9.589, 5.89, 10.751], [5.148, 8.707, 5.947], [6.307, 1.23, 8.38], [0.181, 9.492, 7.532], [0.946, 9.532, 11.259], [5.705, 4.721, 11.615], [9.301, 8.075, 9.219], [4.572, 6.795, 10.606], [7.356, 5.018, 9.233], [5.132, 10.328, 6.203], [8.332, 4.42, 12.487], [1.743, 5.409, 6.003], [5.978, 4.854, 8.445], [2.974, 4.8, 11.149], [0.517, 6.892, 7.81], [3.526, 1.716, 9.564], [4.332, 5.562, 11.685], [0.481, 6.482, 6.236], [0.49, 7.967, 5.451], [2.345, 2.781, 5.518], [3.814, 0.568, 5.658], [5.97, 9.058, 10.353], [1.198, 8.55, 9.938], [0.517, 4.039, 12.029], [2.765, 4.144, 6.373], [6.256, 7.944, 6.878], [7.592, 3.796, 10.2], [9.287, 9.659, 13.674], [8.501, 5.274, 8.115], [4.607, 0.417, 11.665], [6.557, 0.323, 5.541], [7.849, 10.387, 6.471], [8.722, 9.573, 12.188], [8.393, 8.047, 11.736], [1.267, 0.123, 5.346], [1.31, 2.913, 9.874], [5.297, 0.058, 7.829], [2.272, 2.344, 8.689], [1.971, 1.234, 7.559], [5.749, 4.013, 7.055], [7.004, 6.656, 6.26], [8.749, 7.211, 10.437], [10.27, 0.737, 24.013], [0.739, 5.827, 16.278], [5.06, 2.441, 20.471], [0.774, 4.311, 20.302], [5.723, 9.104, 16.598], [3.872, 2.486, 24.44], [2.43, 5.985, 22.918], [5.021, 4.234, 24.006], [3.58, 2.529, 19.048], [3.521, 8.037, 18.108], [4.875, 6.322, 20.342], [10.269, 4.236, 24.021], [6.27, 4.235, 22.421], [6.312, -1.016, 24.387], [1.092, 0.746, 20.388], [2.006, 4.249, 18.62], [9.121, 5.988, 24.448], [2.227, 5.838, 20.779], [9.124, -1.007, 24.448], [10.125, 6.017, 20.559], [9.122, 2.485, 24.443], [5.019, 7.732, 24.011], [8.66, 5.921, 19.042], [1.02, 7.73, 22.436], [2.129, 1.023, 18.707], [8.771, 2.558, 19.132], [3.148, 5.857, 16.956], [1.064, 2.488, 24.386], [7.425, 6.002, 20.748], [0.552, 9.463, 17.468], [10.266, 2.411, 20.428], [3.548, 7.733, 22.624], [7.979, 7.303, 14.868], [8.246, 9.174, 16.901], [3.31, 6.083, 19.073], [8.8, 0.738, 22.624], [1.064, -1.014, 24.386], [7.686, 5.987, 22.914], [7.535, 2.431, 20.754], [3.872, 5.984, 24.438], [10.271, 7.736, 24.023], [5.991, 4.316, 20.285], [8.799, 7.739, 22.637], [3.544, 4.235, 22.622], [1.317, 0.886, 16.789], [1.027, 0.736, 22.43], [3.075, -0.218, 16.589], [5.12, -1.104, 19.672], [1.018, 4.239, 22.434], [3.551, 0.734, 22.629], [6.313, 2.491, 24.386], [6.242, 0.686, 20.202], [3.873, -1.017, 24.442], [6.243, 7.807, 20.312], [2.012, -1.075, 20.792], [2.304, 2.566, 20.756], [7.777, 0.668, 18.821], [7.687, -1.012, 22.92], [9.863, 4.272, 18.753], [8.798, 4.238, 22.633], [6.312, 5.981, 24.382], [1.65, 7.71, 16.8], [7.684, 2.488, 22.914], [0.524, 7.909, 20.344], [5.019, 0.735, 24.018], [7.341, -1.015, 20.848], [6.273, 0.741, 22.436], [7.375, 4.152, 18.839], [1.063, 5.987, 24.396], [6.273, 7.731, 22.429], [2.434, 2.484, 22.913], [2.436, -1.016, 22.915], [10.102, -0.572, 20.144], [1.367, 7.096, 18.72], [3.185, 2.666, 16.955], [4.503, 4.357, 18.902], [9.545, 6.109, 15.225], [5.629, 6.444, 15.809], [0.734, 2.785, 16.125], [2.985, 7.74, 15.204], [6.812, 7.191, 18.453], [4.411, -0.816, 17.76], [2.982, 4.467, 14.922], [4.178, 6.155, 13.161], [9.272, -0.681, 18.319], [4.929, 0.993, 18.431], [9.308, 7.96, 19.102], [8.479, 1.781, 14.882], [3.929, 6.186, 15.099], [8.991, 4.455, 15.137], [0.875, 0.145, 14.905], [9.987, 1.179, 17.886], [10.155, 6.161, 13.328], [4.574, 1.724, 14.549], [7.106, 7.603, 16.514], [1.988, 4.098, 16.557]]}, "run_times": ["melt and quench of 2 cells with the learned potential PET-MAD, 64 runs (168 atoms): 2,110 to 6,771 s each on 4 vCPUs (AMD EPYC, Intel Xeon).", "r²SCAN relaxation, 128 runs (168 atoms): 144 to 1,174 s each on 16 vCPUs (AMD EPYC, Intel Xeon).", "HSE06 single point, 4 runs (168 atoms): 467 to 1,101 s each on 16 vCPUs (AMD EPYC)."]}